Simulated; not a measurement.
{"formula": "Ta2O5", "space_group": "Cm", "property": "point defect", "of": {"defect": "O vacancy", "site": ["O", "2a", 0.3158, 0, 0.161]}, "method": {"name": "HSE06 supercell at one k-point, with the atoms held where r²SCAN left them after a search in PBEsol, and corrected for its size", "program": "VASP 6.6.1, with our DFT code for the band gap and the permittivities, and pydefect 0.10.1 for the correction", "known_error": "Seven anion vacancies' levels were 0.5 eV from measured ones on average."}, "notes": ["Only the nearest neighbours are listed, so longer bonds may be left out.", "In such a compound of Ta, HSE06's gap may be too wide as well as too narrow, and the levels' depths err with it.", "The remaining notes are on the crystal's structure and ground state.", "In a wide-gap oxide of Ti, V, Nb, Ta, Mo or W, the gap in r²SCAN is typically 0 to 15% below the measured edge of absorption, by our tests."], "caution": "Some of these results are doubtful; see the notes after them.", "structure": {"cell": {"a": 12.646, "b": 6.989, "c": 7.149, "beta": 121.84}, "sites": [["Ta", "2a", 0, 0, 0], ["Ta", "2a", 0.0483, 0, 0.5536], ["Ta", "2a", 0.4796, 0, 0.4523], ["Ta", "2a", 0.5438, 0, 0.0457], ["Ta", "4b", 0.2739, 0.2641, 0.0405], ["O", "2a", 0.0739, 0, 0.3191], ["O", "2a", 0.3158, 0, 0.161], ["O", "2a", 0.5091, 0, 0.7393], ["O", "2a", 0.5946, 0, 0.3662], ["O", "2a", 0.7285, 0, 0.1449], ["O", "2a", 0.8262, 0, 0.9457], ["O", "2a", 0.9562, 0, 0.7042], ["O", "4b", 0.1249, 0.208, 0.0603], ["O", "4b", 0.165, 0.1949, 0.737], ["O", "4b", 0.4238, 0.2005, 0.9943], ["O", "4b", 0.4255, 0.269, 0.3751]], "relaxed_in": "r²SCAN", "starting_structure": "a calculated one from the Materials Project"}, "values": {"host_band_gap_eV": 4.64, "stable_charges": [2, 0], "further_charges_may_be_stable": true, "transition_levels": [{"charges": "+2/0", "above_valence_band_eV": 3.88, "below_conduction_band_eV": 0.76}]}, "ground_state": {"method": "r²SCAN", "program": "our DFT code", "energy_above_hull_meV_per_atom": 56, "magnetic_order": "none"}, "notes_on_the_results": {"notes": ["Charges from +2 to 0 were calculated, in a supercell of 84 atoms whose images lie 10.0 Å apart. There, at one mean-value k-point, away from Γ, VASP relaxed nine defect structures with PBEsol, and then, with r²SCAN, the best at each charge that the defect held. A relaxation stops, often at its first step in the second functional, once it is predicted to gain under 4 meV more in the first or 8 meV in the second, and that gain is counted. One that runs out of steps may have up to 50 meV left. The size correction (after Kumagai and Oba) uses a static permittivity of 22 to 33 by axis. Of three sites it is on the one that is lowest at a charge of +2, by 0.49 and 1.65 eV in PBEsol. Its other charges were started only there, and on another site its levels may differ. Of the eleven sites that O has, only three were calculated.", "VASP then ran HSE06 on four of the defect's structures and on the perfect cell, with the atoms held. Those are the states that were stable in r²SCAN or might become so, and the hybrid hasn't tested any other charge. The valence-band top is the perfect cell's highest level, moved by r²SCAN's step from its k-point to the true top, and the gap of 4.6 eV is HSE06's by our DFT code. These values leave out spin–orbit coupling, which narrows the ground state's gap by 0.04 eV.", "As the Fermi level rises through the gap, the defect's charge goes from +2 to 0. (+2/0) lies 3.88 eV above the valence-band top and 0.76 eV below the conduction-band bottom. It takes more than one electron at once (negative U), and there the charge +1 lies 0.28 eV higher. No negative state was found to be stable in the gap.", "Counting from the valence-band top, the study from r²SCAN's energies, in the same gap, has (+2/0) at 3.82 eV.", "At a charge of +2, one O atom nearby moves 1.0 Å, to lie between two empty sites, and then has 2 Ta at 1.91 to 1.94 Å, while 4 other O atoms move 0.5 to 0.8 Å. At a charge of 0, its 3 nearest Ta (at first 1.99 to 2.02 Å away) move about 0.05 Å inwards, and its 2 nearest O (at first 2.36 Å away) move about 0.05 Å inwards.", "No run was made at a negative charge, since the search stops where PBEsol shows no level of the defect's own for more electrons, so such a state isn't ruled out.", "The remaining notes are on the crystal's structure and ground state.", "The crystal lies 56 meV per atom above another structure of this formula, one built by analogy with a form of Nb₂O₅, in space group C2/c.", "Another structure of this formula, one from the Materials Project in space group C2/m, lies 42 meV per atom below the crystal."]}, "run_times": {"this_property": ["Our DFT code, r²SCAN single point (21 atoms, 48 k-points): 16 s on 4 vCPUs (AMD EPYC).", "Our DFT code, HSE06 single point with band energies (21 atoms, 3×3×3 k-mesh, bands at 6 k-points): 1.9 min on 16 vCPUs (AMD EPYC).", "Our DFT code, r²SCAN single point with band energies (21 atoms, 75 k-points, bands at 4 k-points): 26 s on 4 vCPUs (AMD EPYC).", "Our DFT code, r²SCAN DFPT Γ-point phonons, permittivity and Born charges with their ground state (21 atoms, 48 k-points, further k-points of its own for the field's response): 69 s on 16 vCPUs (AMD EPYC).", "pydefect, finite-size charge corrections, 16 runs: 2 to 9 s each on 4 vCPUs, summing to 48 s.", "Its runs, timed or not, include those on the perfect crystal, and the semilocal search for the defect's structures."]}}